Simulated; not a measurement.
{"formula": "TlMnFe2Br8", "space_group": "Cm", "property": "relaxed structure and formation energy", "method": {"name": "r²SCAN+U+rVV10 (U = 1.7 eV on Mn and 2.5 eV on Fe)", "program": "our DFT code", "known_error": "On oxides and halides with a U in our tests, it missed measured formation enthalpies by 0.03 eV per atom and volumes by 2% on average. Its competing phases and elements may have used any of our builds. Put on one zero, their energies agreed within 0.13 meV per atom in nine of ten, but about one magnetic run in fifty ended in another state."}, "notes": ["A learned potential took the relaxation's first steps, and DFT finished it. No distortion of lower symmetry was looked for, except any that an order of spins or orbitals brings, so the crystal may be unstable against one.", "The values with spin–orbit coupling rest on a further run, with no atom moved and the spins started along c. All the others leave it out. In our tests on six compounds, our DFT code and VASP differed by 0.01 eV per atom on average in the coupling's effect on the formation energy.", "The hull is built from a list of measured and predicted phases of these elements, in the same method. Most of those were relaxed by a learned potential and then loosely by DFT, which in a few left the potential's cell as it was.", "The energies of the metals with a U, and of O₂, F₂ and Cl₂, each have a shift that is fitted to measured formation enthalpies.", "A label such as Fe1 counts that element's sites, in the structure's order.", "Our list of phases has no other structure of this formula, so none was compared.", "In our tests on five chlorides and bromides, the gap in r²SCAN with a U was up to 1.5 eV too narrow.", "r²SCAN+U+rVV10 can choose the wrong magnetic order, or give one to a crystal that really has none.", "With a U, an order of the d orbitals can distort a crystal far more than it really does."], "caution": "Some of these results are doubtful; see the notes after them.", "structure": {"cell": {"a": 10.642, "b": 7.517, "c": 9.395, "beta": 97.65}, "sites": [["Tl", "2a", 0, 0, 0], ["Mn", "2a", 0.0115, 0, 0.4745], ["Fe", "2a", 0.4108, 0, 0.7018], ["Fe", "2a", 0.6472, 0, 0.2669], ["Br", "2a", 0.2651, 0, 0.4884], ["Br", "2a", 0.327, 0, 0.9172], ["Br", "2a", 0.7047, 0, 0.029], ["Br", "2a", 0.7731, 0, 0.503], ["Br", "4b", 0.0452, 0.2471, 0.6963], ["Br", "4b", 0.49, 0.251, 0.2763]], "relaxed_in": "r²SCAN+U+rVV10 (U = 1.7 eV on Mn and 2.5 eV on Fe)", "before_relaxation": {"source": "a calculated one from the Alexandria database", "space_group": "C2/m", "cell": {"a": 11.1, "b": 7.657, "c": 9.623, "beta": 94.54}, "sites": [["Tl", "2a", 0, 0, 0], ["Mn", "2c", 0, 0, 0.5], ["Fe", "4i", 0.3758, 0, 0.7131], ["Br", "4i", 0.2418, 0, 0.5057], ["Br", "4i", 0.2975, 0, 0.9324], ["Br", "8j", 0.0099, 0.2469, 0.7065]]}}, "values": {"formation_energy_eV_per_atom": -0.844, "energy_above_hull_meV_per_atom": 71, "band_gap_eV": 1.08, "gap_is_direct": true, "least_direct_gap_eV": 1.08, "density_g_per_cm3": 4.5, "volume_Å3_per_atom": 31.04, "magnetic_order": "ferrimagnetic", "kind_of_order_is_decided_in_this_method": false, "net_moment_μB_per_formula_unit": 4.0, "formation_energy_with_spin_orbit_eV_per_atom": -0.826, "band_gap_with_spin_orbit_eV": 1.08, "dimensions_of_bonding": 3, "is_polar": true, "nearest_neighbours_Å": {"Fe–Br": 2.32, "Mn–Br": 2.59, "Tl–Br": 3.19}, "neighbours": {"Tl": "6 Br at 3.19 to 3.67 Å [4 more Br at 4.21 to 4.33 Å]", "Mn": "6 Br at 2.59 to 2.78 Å [MnBr₆ octahedron, angles 84 to 95°]", "Fe1": "4 Br (1 at 2.32, 1 at 2.37 and 2 at 2.38 Å) [FeBr₄ tetrahedron, angles 106 to 117°]", "Fe2": "4 Br (1 at 2.39, 1 at 2.43 and 2 at 2.53 Å) [FeBr₄ tetrahedron, angles 96 to 132°]", "Br1 and Br4": "1 Fe at 2.37 to 2.43 Å and 1 Mn at 2.59 to 2.68 Å (Fe–Br–Mn 110 to 126°)", "Br2": "1 Fe at 2.32 Å and 1 Tl at 3.67 Å (Fe–Br–Tl 132°)", "Br3": "1 Fe at 2.39 Å and 1 Tl at 3.19 Å (Fe–Br–Tl 117°)", "Br5 and Br6": "1 Fe at 2.38 to 2.53 Å, 1 Mn at 2.63 to 2.78 Å (Fe–Br–Mn 122 to 124°) and 1 Tl at 3.21 to 3.49 Å"}, "lowest_mixture_of_other_formulas": [{"formula": "FeBr2", "space_group": "P-3m1", "share_of_atoms": 0.375, "formation_energy_eV_per_atom": -0.838, "structure_is_from": "the Materials Project"}, {"formula": "MnBr2", "space_group": "P-3m1", "share_of_atoms": 0.25, "formation_energy_eV_per_atom": -1.26}, {"formula": "TlFeBr3", "space_group": "Pnma", "share_of_atoms": 0.208, "formation_energy_eV_per_atom": -0.907, "structure_is_from": "the Materials Project"}, {"formula": "TlBr3", "space_group": "C2/m", "share_of_atoms": 0.167, "formation_energy_eV_per_atom": -0.577, "structure_is_by_analogy": true}], "energy_above_that_mixture_meV_per_atom": 71}, "notes_on_the_results": {"notes": ["The crystal's relaxation began in space group C2/m with 12 atoms in the primitive cell, and didn't keep that symmetry.", "Through its 6 Br, Tl shares edges with 2 Mn, and corners with 6 Fe. Through its 6 Br, Mn shares edges with 2 Tl, and corners with 6 Fe. Through its 4 Br, each Fe shares corners with 3 Tl and 3 Mn.", "The formation energy is relative to hcp Tl, Mn's fitted energy, Fe's fitted energy and solid Br₂.", "The magnetic order is undecided, since the lowest states are too close to rank with confidence.", "Occupations of the d shells' natural orbitals, out of 1 for each spin, with U = 2.5 eV on Fe and 1.7 eV on Mn: Mn, majority 1.00 × 3, 0.99 × 2 and minority 0.11, 0.10, 0.03 × 2, 0.02; Fe2, majority 1.00 × 4, 0.99 and minority 0.99, 0.13, 0.08, 0.07, 0.05; Fe1, majority 1.00 × 5 and minority 0.28, 0.26 × 2, 0.14, 0.13.", "The electrons with a U may settle in several states, and this is the lowest that a search found in this cell. The orbitals with a U have less symmetry than the starting structure, and the atoms were free to follow.", "The band gap is direct, at a point near k = (0, 0.58, 0.5). Both edges of the gap belong to the minority spin. The conduction bands are as low at a point near k = (0, 0.6, 0), to within 0.01 eV. Here k is in the reciprocal axes of the conventional cell."]}, "run_times": {"relaxation_and_ground_state": ["The learned potential PET-OMat, first guess at the structure, which DFT may not use (12 atoms): 7 s on 4 vCPUs (Intel Xeon).", "Our DFT code, r²SCAN+U+rVV10 single point, 14 runs (12 atoms, spin-polarised): from 24 s (18 k-points, light settings) to 95 s (36 k-points, light settings) on 4 vCPUs (Intel Xeon), summing to 15 min.", "Our DFT code, r²SCAN+U+rVV10 single point, 20 runs (24 atoms, spin-polarised, light settings): from 23 s (16 k-points) to 58 s (18 k-points) on 16 vCPUs (Intel Xeon), summing to 12 min.", "Our DFT code, r²SCAN+U+rVV10 search for the lowest filling of the orbitals, 3 runs (12 atoms, 9 k-points, spin-polarised, light settings): 99 s to 11 min each on 4 vCPUs (Intel Xeon), summing to 15 min.", "Our DFT code, r²SCAN+U+rVV10 relaxation, 8 runs (spin-polarised): from 19 s (12 atoms, 30 k-points, 2 steps) to 5.9 min (24 atoms, 60 k-points, 2 steps) on 16 vCPUs (Intel Xeon), summing to 20 min.", "Our DFT code, r²SCAN+U+rVV10 single point with band energies, 3 runs (12 atoms, spin-polarised): from 11 s (18 k-points, bands at 16 k-points) to 40 s (120 k-points, bands at 67 k-points) on 16 vCPUs (Intel Xeon), summing to 89 s.", "Our DFT code, r²SCAN+U+rVV10+SOC single point with band energies (12 atoms, 18 k-points, bands at 16 k-points): 26 s on 16 vCPUs (Intel Xeon).", "Together these used 11 vCPU-hours."]}}